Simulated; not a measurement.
{"formula": "Sr4SCl6", "space_group": "P4_2/nmc", "property": "band gap", "method": {"name": "HSE06, without phonons or spin–orbit coupling, but for the values that name the coupling", "program": "dft", "known_error": "In our tests on crystals other than halides to which it gave 4 to 6 eV, HSE06 missed 14 measured band gaps by 0.4 eV on average, nearly always too narrow, and 28 edges of absorption by as much, either way."}, "structure": {"origin_choice": 2, "cell": {"a": 9.701, "c": 6.954}, "sites": [["Sr", "8g", 0.25, 0.0068, 0.0543], ["S", "2a", 0.75, 0.25, 0.75], ["Cl", "4d", 0.25, 0.25, 0.3091], ["Cl", "8f", 0.5368, 0.4632, 0.25]], "relaxed_in": "r²SCAN+rVV10", "starting_structure": "a calculated one from the Alexandria database"}, "values": {"band_gap_eV": 5.21, "gap_type": "direct", "valence_top_at": "Γ", "conduction_bottom_at": "Γ", "least_direct_gap_eV": 5.21, "band_gap_with_spin_orbit_eV": 5.21}, "ground_state": {"method": "r²SCAN+rVV10", "program": "dft", "energy_above_hull_meV_per_atom": 51, "band_gap_eV": 4.56, "magnetic_order": "none"}, "notes_on_the_results": {"notes": ["Spin–orbit coupling doesn't change the gap in r²SCAN on this structure, and so is taken not to change HSE06's."]}, "run_times": {"this_property": ["HSE06 single point with band energies (22 atoms, 8 k-points, bands at 2 k-points): 25 s on 16 vCPUs (Intel Xeon).", "r²SCAN single point, 2 runs (22 atoms): 20 s (16 k-points) and 25 s (72 k-points) on 4 vCPUs (Intel Xeon).", "r²SCAN single point with band energies (22 atoms, 16 k-points, bands at 31 k-points): 20 s on 16 vCPUs (Intel Xeon).", "r²SCAN single point with band energies (22 atoms, 16 k-points, bands at 3 k-points): 23 s on 4 vCPUs (Intel Xeon).", "r²SCAN+SOC single point with band energies (22 atoms, 16 k-points, with a search for the band edges over many further k-points): 31 s on 16 vCPUs (Intel Xeon).", "Together these used 25 vCPU-minutes.", "Of these, the runs added for a study of the band edges with spin–orbit coupling (methods run: r²SCAN, r²SCAN+SOC) used 18 vCPU-minutes.", "A calculation may also rest on runs that weren't added for it."]}}